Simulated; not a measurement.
{"formula": "NaLuS2", "space_group": "R-3m", "property": "orbital make-up of the electronic states", "method": {"name": "r²SCAN, with Löwdin's projections of the states", "program": "our DFT code", "known_error": "In our tests on 61 crystals, our DFT code and VASP agreed within 0.05 eV on a centre and 1 point on a share nine times in ten, but another choice of orbitals often changes a share by 10 to 60% of itself, and typically moves a centre by 0.1 eV, or by 0.3 for an early metal's d and 0.7 for a metal's p."}, "notes": ["Our DFT code projects the states on free atoms' orbitals, made orthogonal by Löwdin's method, and our own script averages over energy, so counts and shares are approximate.", "A shell's centre is the mean energy of the middle 80% of its filled states, over all its element's atoms, and its marks are the means around their 10% and 90% points. Its count includes its share of the bonds, so a formally empty shell has one too.", "Energies are from the valence-band top, and states are counted down to −12 eV, or −17 for Lu 5d and S 3p. A shell may have gaps between its marks, so its centre is a mean and needn't be a level. Weight in a distant band can pull a mark far out, and the centre too.", "The shares of the highest filled and the lowest empty state are means over any states that are degenerate with them. Those within 0.3 eV can differ, since a flatter band nearby can outweigh that state.", "The rest of the states lies in shells that aren't named, such as most elements' outer s, or in no orbital, as between the atoms. Most metals' empty p shells aren't projected on, so their neighbours' counts and shares take in part of that weight.", "The d shell of Lu is wide enough to take in part of the neighbours' states, so its weight in the filled states can be too high.", "r²SCAN puts Lu's filled 4f levels too high, so their centre is too shallow.", "These states are calculated without spin–orbit coupling, which would split Lu 4f.", "The remaining notes are on the crystal's structure and ground state.", "The gap in r²SCAN is typically 20 to 30% too narrow, by our tests."], "structure": {"cell": {"a": 3.886, "c": 19.825}, "sites": [["Na", "3a", 0, 0, 0], ["Lu", "3b", 0, 0, 0.5], ["S", "6c", 0, 0, 0.2414]], "relaxed_in": "r²SCAN", "starting_structure": "a measured one from the Crystallography Open Database"}, "values": {"filled_shells": {"Lu 5d": {"electrons_per_atom": 1.9, "centre_eV": null, "lower_mark_eV": null, "upper_mark_eV": -1.3}, "Lu 4f": {"electrons_per_atom": 14.0, "centre_eV": -3.63, "lower_mark_eV": -3.7, "upper_mark_eV": -3.6}, "S 3p": {"electrons_per_atom": 4.9, "centre_eV": -1.8, "lower_mark_eV": -3.2, "upper_mark_eV": -0.7}}, "shares_within_0.3_eV_of_the_valence_band_top_percent": {"S 3p": 94, "Lu 4f": 2, "Lu 5d": 2, "the rest": 1}, "shares_within_0.3_eV_of_the_conduction_band_bottom_percent": {"Lu 5d": 77, "S 3p": 9, "the rest": 13}, "shares_of_the_highest_filled_state_percent": {"S 3p": 97, "Lu 4f": 2, "the rest": 1}, "shares_of_the_lowest_empty_state_percent": {"Lu 5d": 79, "S 3p": 8, "the rest": 13}}, "ground_state": {"method": "r²SCAN", "program": "our DFT code", "energy_above_hull_meV_per_atom": 0, "magnetic_order": "none"}, "notes_on_the_results": {"notes": ["Part of Lu 5d lies far down, among the s bands, which pull its lower mark down to −11.5 eV, and can pull its centre too, which comes out at −3.57 eV, so neither is given as a value."]}, "run_times": {"this_property": ["Our DFT code, r²SCAN single point with density of states (4 atoms, 8×8×8 k-mesh, 17×17×17 k-mesh for the density of states): 24 s on 4 vCPUs (AMD EPYC)."]}}